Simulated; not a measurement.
{"formula": "BaTb2O4", "space_group": "Pnma", "property": "band gap", "method": {"name": "HSE06, without phonons or spin–orbit coupling", "program": "our DFT code"}, "notes": ["Real 4f levels can lie within the gap, and absorb light below it.", "The remaining notes are on the crystal's structure and ground state.", "Tb is calculated as trivalent, with its 4f electrons held in the core, so their moment and levels are left out. Its PAW file is pslibrary's, regenerated with an added f projector that was set by agreement with VASP."], "caution": "The crystal's structure or ground state is in some doubt; see the notes after the results.", "values": {"band_gap_eV": 4.72, "gap_type": "direct", "valence_top_at": "Γ", "conduction_bottom_at": "Γ", "least_direct_gap_eV": 4.72}, "structure": {"cell": {"a": 10.44, "b": 3.476, "c": 12.169}, "sites": [["Ba", "4c", 0.2473, 0.25, 0.1487], ["Tb", "4c", 0.0749, 0.25, 0.3889], ["Tb", "4c", 0.0775, 0.25, 0.8904], ["O", "4c", 0.0706, 0.25, 0.5747], ["O", "4c", 0.29, 0.25, 0.8391], ["O", "4c", 0.3831, 0.25, 0.5183], ["O", "4c", 0.482, 0.25, 0.2827]], "relaxed_in": "r²SCAN", "starting_structure": "a calculated one from the Materials Project"}, "ground_state": {"method": "r²SCAN", "program": "our DFT code", "energy_above_hull_meV_per_atom": 0, "band_gap_eV": 3.76, "magnetic_order_without_4f_moments": "none"}, "notes_on_the_results": {"notes": ["The remaining notes are on the crystal's structure and ground state.", "Learned potentials relaxed some other structures of this formula and put them higher, and DFT didn't calculate them, so one may still be lower.", "Tb's filled 4f level can really lie above the anions' bands, and narrow the gap greatly. Tb₂O₃'s measured optical gap is 3.8 eV (quoted by Gillen et al., arXiv:1208.0503), while in our test HSE06 gave 5.1 with Tb's 4f shell frozen."], "on_the_method": {"known_error": "In our tests on crystals other than halides to which it gave 4 to 6 eV, HSE06 missed 14 measured band gaps by 0.4 eV on average, nearly always too narrow, and 28 edges of absorption by as much, either way."}}, "run_times": {"this_property": ["Our DFT code, HSE06 single point with band energies (28 atoms, 12 k-points, bands at 5 k-points): 3.4 min on 16 vCPUs (AMD EPYC)."]}}